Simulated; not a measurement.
{"material": "amorphous ZrO₂", "defect": "interstitial N", "method": "These results are calculated by density functional theory, in the hybrid HSE06 unless a key names another functional. The film is modelled by 6 periodic cells, with no surface, which were chosen from 12 for a low energy and a wide gap. First the learned potential PET-MAD-S 1.6 quenched them from the melt at about 70 K/ps, with springs to keep hot anions from pairing. r²SCAN then aged each by keeping whichever of over 100 local disturbances lowered it, and r²SCAN+rVV10 relaxed it to zero stress. Plain r²SCAN then relaxed its atoms once more. Each site is a random hollow of a cell. The film only relaxes about the defect, and isn't melted or annealed with it, so an impurity that was there during growth may be bonded otherwise. The search can move the defect by a bond or more, and to another place at each charge. Our plane-wave PAW DFT code relaxed each charge at fixed volume and spin, first in r²SCAN (500 eV) from distorted starts and from the neighbouring charges' structures, and then in HSE06 (450 eV) from the best of those, at Γ. Spin–orbit coupling and zero-point motion are left out. Charged cells have Kumagai and Oba's correction, and vertical levels that of Gake et al., both in our own code, with the film's dielectric constants from perturbation theory in r²SCAN, at Γ in one to three of its cells. A carrier that is trapped away from the defect gets a point charge of its own, even in a neutral cell. With a distant carrier the correction is rough, and can be off by more than the error stated below.", "known_error": "In our tests, mostly on vacancies, H and main-group guests in oxides and nitrides, a site's thermodynamic level in HSE06 moved by 0.05 eV in VASP at the same structures (root mean square), by 0.2 in a cell four times as large, and by 0.2 with 60% more starts, which moved a mean of six sites by 0.1. Most hardly moved, and a few by 1 eV or more. Those starts moved HSE06's vertical levels by 0.4 eV, and formation energies in both HSE06 and r²SCAN by 0.2, apart from two sites in Si₃N₄. Where we compared them, HSE06's gaps of such cells lay from about 1.5 eV under measured ones (SiO₂ and AlN) to about 1 over (Nb₂O₅), so whether a level near an edge is in a real film's gap isn't settled.", "check_against_measurements": "In HSE06, eleven vertical levels in amorphous oxides were 0.9 eV from measured absorption, photoemission and detrapping energies (root mean square), which misses our bar of 0.6, though an absorption also has the attraction that these leave out. The error in a change was 1.2 eV, against 2.1 for predicting none. HSE06's thermodynamic levels in two silicate glasses failed against redox potentials in melts: under 80% of pairs were in order, and changes were worse than predicting none. A melt compensates each charge and these cells don't, and the errors follow the defect's charge, by about 1 eV for each unit.", "definitions": "A level is the Fermi level at which two relaxed charges are equal in energy, whatever barrier lies between them. A vertical level keeps the atoms of its first charge, and has no attraction between electron and hole. Each method's edges are its own highest filled and lowest empty levels of the same cell with nothing added. They can be tail states, and they and the film's own traps can lie on the miscoordinated atoms that a fast quench leaves. U is the level at which a charge gains an electron less that at which it loses one. It is given only at sites where every carrier is on or beside the defect, so its mean needn't be the difference of the mean levels. A carrier counts as spread if under about half of it lies in a sphere of 15 atoms' volume. So small a cell can't hold a shallow, hydrogen-like state. A state with no unpaired electron is spin-restricted. Each method has its own state of each charge, which is the lowest that it found, except that one with a spread carrier has to be 0.7 eV lower to count, and one with a carrier trapped elsewhere 0.5 eV. Charges that weren't tried can be lower, as the film itself can trap further carriers. A bond is any contact within 0.45 Å of the covalent radii's sum that no third atom bridges at over 80°. But two cations, or two anions, that have two N or O neighbours in common count as bonded only if they share a filled orbital near the gap. Formation energies have the Fermi level at the method's own valence edge, and exchange atoms with N₂ molecules. They leave out what the glass itself gained, where undoing the defect shows a gain.", "charges_tried": ["+1", "0", "−1", "−2", "−3"], "sites": 6, "levels": [{"charges": "+1/0", "above_valence_edge_in_hse06_ev": {"mean": 2.53, "standard_deviation": 0.22, "sites": 6}, "below_conduction_edge_in_hse06_ev": {"mean": 2.68, "standard_deviation": 0.15, "sites": 6}, "above_valence_edge_by_site_in_hse06_ev": [2.69, 2.73, 2.42, 2.26, 2.75, 2.31], "above_valence_edge_in_r2scan_ev": {"mean": 1.65, "standard_deviation": 0.2, "sites": 6}}, {"charges": "0/−1", "above_valence_edge_in_hse06_ev": {"mean": 2.52, "standard_deviation": 0.28, "sites": 6}, "below_conduction_edge_in_hse06_ev": {"mean": 2.69, "standard_deviation": 0.23, "sites": 6}, "above_valence_edge_by_site_in_hse06_ev": [2.62, 2.37, 2.69, 2.03, 2.79, 2.64], "above_valence_edge_in_r2scan_ev": {"mean": 1.74, "standard_deviation": 0.28, "sites": 6}}, {"charges": "−1/−2", "above_valence_edge_in_hse06_ev": {"mean": 3.72, "standard_deviation": 0.23, "sites": 6}, "below_conduction_edge_in_hse06_ev": {"mean": 1.49, "standard_deviation": 0.31, "sites": 6}, "above_valence_edge_by_site_in_hse06_ev": [3.79, 3.35, 3.68, 3.88, 3.62, 4.0], "above_valence_edge_in_r2scan_ev": {"mean": 2.7, "standard_deviation": 0.25, "sites": 6}}, {"charges": "−2/−3", "above_valence_edge_in_hse06_ev": {"mean": 2.5, "standard_deviation": 0.34, "sites": 6}, "below_conduction_edge_in_hse06_ev": {"mean": 2.71, "standard_deviation": 0.43, "sites": 6}, "above_valence_edge_by_site_in_hse06_ev": [2.64, 2.08, 2.74, 2.78, 2.7, 2.04], "above_valence_edge_in_r2scan_ev": {"mean": 1.77, "standard_deviation": 0.27, "sites": 6}}, {"charges": "+1/−1", "above_valence_edge_in_hse06_ev": {"mean": 2.52, "standard_deviation": 0.21, "sites": 6}, "below_conduction_edge_in_hse06_ev": {"mean": 2.68, "standard_deviation": 0.14, "sites": 6}, "above_valence_edge_by_site_in_hse06_ev": [2.65, 2.55, 2.56, 2.14, 2.77, 2.47], "above_valence_edge_in_r2scan_ev": {"mean": 1.7, "standard_deviation": 0.17, "sites": 6}}, {"charges": "−1/−3", "above_valence_edge_in_hse06_ev": {"mean": 3.11, "standard_deviation": 0.22, "sites": 6}, "below_conduction_edge_in_hse06_ev": {"mean": 2.1, "standard_deviation": 0.33, "sites": 6}, "above_valence_edge_by_site_in_hse06_ev": [3.22, 2.72, 3.21, 3.33, 3.16, 3.02], "above_valence_edge_in_r2scan_ev": {"mean": 2.24, "standard_deviation": 0.2, "sites": 6}}], "vertical_levels": [{"from_charge": "+1", "to_charge": "0", "above_valence_edge_in_hse06_ev": {"mean": 4.01, "standard_deviation": 0.49, "sites": 2}, "below_conduction_edge_in_hse06_ev": {"mean": 1.28, "standard_deviation": 0.41, "sites": 2}, "above_valence_edge_by_site_in_hse06_ev": [null, 4.36, null, null, null, 3.67], "notes_on_hse06": ["At 4 of the 6 sites there is no value, as a carrier lay away from the defect, the orbital nearest the gap wasn't the defect's, the changed state wasn't found on it, or a calculation failed. The mean leaves such sites out."]}, {"from_charge": "0", "to_charge": "+1", "above_valence_edge_in_hse06_ev": {"mean": 0.81, "standard_deviation": 0.37, "sites": 6}, "below_conduction_edge_in_hse06_ev": {"mean": 4.4, "standard_deviation": 0.34, "sites": 6}, "above_valence_edge_by_site_in_hse06_ev": [0.34, 1.19, 0.63, 0.59, 0.8, 1.29]}, {"from_charge": "0", "to_charge": "−1", "above_valence_edge_in_hse06_ev": {"mean": 4.54, "standard_deviation": 0.36, "sites": 6}, "below_conduction_edge_in_hse06_ev": {"mean": 0.67, "standard_deviation": 0.41, "sites": 6}, "above_valence_edge_by_site_in_hse06_ev": [4.12, 5.04, 4.32, 4.92, 4.33, 4.53]}, {"from_charge": "−1", "to_charge": "0", "above_valence_edge_in_hse06_ev": {"mean": 0.88, "standard_deviation": 0.39, "sites": 6}, "below_conduction_edge_in_hse06_ev": {"mean": 4.32, "standard_deviation": 0.37, "sites": 6}, "above_valence_edge_by_site_in_hse06_ev": [1.17, 0.55, 1.19, 0.39, 0.7, 1.32]}, {"from_charge": "−2", "to_charge": "−1", "above_valence_edge_in_hse06_ev": {"mean": 0.73, "standard_deviation": 0.25, "sites": 5}, "below_conduction_edge_in_hse06_ev": {"mean": 4.46, "standard_deviation": 0.29, "sites": 5}, "above_valence_edge_by_site_in_hse06_ev": [null, 0.38, 0.83, 0.59, 1.01, 0.84], "notes_on_hse06": ["At 1 of the 6 sites there is no value, as a carrier lay away from the defect, the orbital nearest the gap wasn't the defect's, the changed state wasn't found on it, or a calculation failed. The mean leaves such sites out."]}, {"from_charge": "−2", "to_charge": "−3", "above_valence_edge_in_hse06_ev": {"mean": 4.03, "standard_deviation": 0.2, "sites": 6}, "below_conduction_edge_in_hse06_ev": {"mean": 1.18, "standard_deviation": 0.3, "sites": 6}, "above_valence_edge_by_site_in_hse06_ev": [3.85, 3.72, 4.07, 4.16, 4.17, 4.18]}, {"from_charge": "−3", "to_charge": "−2", "above_valence_edge_in_hse06_ev": {"mean": 1.34, "standard_deviation": 0.27, "sites": 5}, "below_conduction_edge_in_hse06_ev": {"mean": 3.84, "standard_deviation": 0.34, "sites": 5}, "above_valence_edge_by_site_in_hse06_ev": [1.46, null, 1.53, 1.49, 1.34, 0.87], "notes_on_hse06": ["At 1 of the 6 sites there is no value, as a carrier lay away from the defect, the orbital nearest the gap wasn't the defect's, the changed state wasn't found on it, or a calculation failed. The mean leaves such sites out."]}], "u_by_charge_in_hse06_ev": {"0": {"mean": 0.0, "standard_deviation": 0.27, "sites": 6}, "−1": {"mean": 1.2, "standard_deviation": 0.37, "sites": 6}, "−2": {"mean": -1.22, "standard_deviation": 0.38, "sites": 6}}, "states_in_hse06": [{"charge": "+1", "sites_by_where_its_carriers_lie": {"on or beside the defect": 6}, "sites_where_it_is_the_lowest_of_the_charges_tried_somewhere_in_the_gap": 6, "sites_by_unpaired_electrons": {"0": 5, "2": 1}, "sites_by_element_with_most_spin": {"N": 1}, "sites_with_a_new_bond_between_anions": {"N–O": 6}, "spin_on_the_added_N_where_the_state_has_unpaired_electrons": {"mean": 1.45, "sites": 1}, "bonds_of_the_added_N": {"Zr": {"mean_number": 1.8, "mean_length_angstrom": 2.36}, "O": {"mean_number": 1.7, "mean_length_angstrom": 1.39}}, "formation_energy_in_hse06_ev": {"mean": 1.17, "standard_deviation": 0.26, "sites": 6}, "formation_energy_in_r2scan_ev": {"mean": 1.84, "standard_deviation": 0.21, "sites": 6}}, {"charge": "0", "sites_by_where_its_carriers_lie": {"on or beside the defect": 6}, "sites_where_it_is_the_lowest_of_the_charges_tried_somewhere_in_the_gap": 3, "sites_by_unpaired_electrons": {"1": 6}, "sites_by_element_with_most_spin": {"N": 6}, "sites_with_a_new_bond_between_anions": {"N–O": 6}, "spin_on_the_added_N_where_the_state_has_unpaired_electrons": {"mean": 0.69, "standard_deviation": 0.06, "sites": 6}, "bonds_of_the_added_N": {"Zr": {"mean_number": 2.2, "mean_length_angstrom": 2.29}, "O": {"mean_number": 1.0, "mean_length_angstrom": 1.34}}, "formation_energy_in_hse06_ev": {"mean": 3.7, "standard_deviation": 0.29, "sites": 6}, "formation_energy_in_r2scan_ev": {"mean": 3.49, "standard_deviation": 0.31, "sites": 6}}, {"charge": "−1", "sites_by_where_its_carriers_lie": {"on or beside the defect": 6}, "sites_where_it_is_the_lowest_of_the_charges_tried_somewhere_in_the_gap": 6, "sites_by_unpaired_electrons": {"0": 6}, "sites_with_a_new_bond_between_anions": {"N–O": 6}, "bonds_of_the_added_N": {"Zr": {"mean_number": 3.0, "mean_length_angstrom": 2.19}, "O": {"mean_number": 1.0, "mean_length_angstrom": 1.46}}, "formation_energy_in_hse06_ev": {"mean": 6.22, "standard_deviation": 0.31, "sites": 6}, "formation_energy_in_r2scan_ev": {"mean": 5.23, "standard_deviation": 0.27, "sites": 6}}, {"charge": "−2", "sites_by_where_its_carriers_lie": {"on or beside the defect": 6}, "sites_where_it_is_the_lowest_of_the_charges_tried_somewhere_in_the_gap": 0, "sites_by_unpaired_electrons": {"1": 6}, "sites_by_element_with_most_spin": {"N": 6}, "spin_on_the_added_N_where_the_state_has_unpaired_electrons": {"mean": 0.81, "standard_deviation": 0.05, "sites": 6}, "bonds_of_the_added_N": {"Zr": {"mean_number": 3.0, "mean_length_angstrom": 2.17}}, "formation_energy_in_hse06_ev": {"mean": 9.94, "standard_deviation": 0.24, "sites": 6}, "formation_energy_in_r2scan_ev": {"mean": 7.93, "standard_deviation": 0.25, "sites": 6}}, {"charge": "−3", "sites_where_it_is_the_lowest_of_the_charges_tried_somewhere_in_the_gap": 6, "sites_by_unpaired_electrons": {"0": 6}, "bonds_of_the_added_N": {"Zr": {"mean_number": 3.3, "mean_length_angstrom": 2.11}}, "formation_energy_in_hse06_ev": {"mean": 12.44, "standard_deviation": 0.28, "sites": 6}, "formation_energy_in_r2scan_ev": {"mean": 9.7, "standard_deviation": 0.23, "sites": 6}}], "film": {"cells": 6, "atoms_in_a_cell": {"O": 72, "Zr": 36}, "atoms_of_all_its_cells_by_number_of_bonds_in_r2scan": {"O": {"2": 12, "3": 262, "4": 156, "5": 2}, "Zr": {"5": 6, "6": 79, "7": 109, "8": 21, "9": 1}}, "density_in_r2scan_rvv10_g_per_cm3": 5.51, "static_dielectric_constant_in_r2scan": 21.55, "electronic_dielectric_constant_in_r2scan": 4.72, "gap_in_hse06_ev": 5.21, "gap_in_r2scan_ev": 4.05, "cells_found_to_trap_one_hole_stably_with_nothing_added_in_hse06": "6 of 6", "level_of_that_hole_above_valence_edge_in_hse06_ev": {"mean": 0.97, "standard_deviation": 0.06, "sites": 6}, "cells_found_to_trap_one_electron_stably_with_nothing_added_in_hse06": "6 of 6", "level_of_that_electron_above_valence_edge_in_hse06_ev": {"mean": 4.61, "standard_deviation": 0.12, "sites": 6}}, "run_times": ["a batch of r²SCAN relaxations in our DFT code, 209 runs (108 to 109 atoms): 10 to 894 s each on 16 vCPUs (AMD EPYC, Intel Xeon).", "a batch of HSE06 relaxations in our DFT code, 46 runs (2 to 109 atoms): 13 to 970 s each on 16 vCPUs (AMD EPYC).", "a batch of HSE06 single points in our DFT code, 6 runs (109 atoms): 340 to 543 s each on 16 vCPUs (AMD EPYC)."]}